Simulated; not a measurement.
{"material": "Pnma PdGe(011) on Pm-3n V₃Sn(111)", "family": "joints between two conductors", "design": {"substrate": "V3Sn", "film": "PdGe", "fit": 1}, "method": "One abrupt interface between two stoichiometric slabs in vacuum, at 0 K, with the film strained to the substrate. Indices are on the axes of each space group's standard setting. Each crystal was relaxed beforehand in r²SCAN+rVV10 in VASP. The learned potential PET-MAD ranked its faces and endings, and with D3 chose the arrangement, and but for magnetic metals and some other magnets set the film's thinning and inner displacements and each slab's far face, which DFT holds as they are. r²SCAN+rVV10 in our DFT code (PAW, 480 eV, dipole correction) relaxed up to 6 Å on each side of the interface, and the same atoms of each slab alone, for up to three pairs of endings. The values are those of the pair with the highest work of separation less the cost of its two cuts, which is the potential's less what the bare slabs gain in DFT.", "check_against_measurements": {"summary": "The works were compared with published values for 30 pairs. The 6 pairs of solid elements, whose values rest on estimated surface energies, were 0.27 J/m² off (root mean square), but the 24 of a metal on a carbide, nitride or boride, mostly measured as liquid drops and then raised by 28% (the median by which the solid metals' calculated surface energies exceed their liquids' measured surface tensions), were 1.3 J/m² too high on average, and their differences hardly beat predicting none (1.15 against 1.26 J/m²). The work functions of 41 faces, nearly all of elements, were 0.31 eV off, and 0.11 eV too low on average. Works between other compounds, and the distance, are unchecked. About a fifth of the library was added after this comparison: most of its magnets, ordered alloys and semimetals, every crystal of over 24 atoms, and those with Pr, Nd or a noble gas.", "properties": {"work of separation": {"bar": "missed, with an error in a change of 1.18 J/m², against a bar of 0.45 and 1.44 for predicting no change", "least_change_taken_as_resolved": "1.45 J/m²"}, "contact potential": {"bar": "missed, with an error in a change of 0.41 eV, against a bar of 0.30 and 0.82 for predicting no change", "least_change_taken_as_resolved": "0.45 eV"}}}, "warnings": ["Nothing tests how far the two crystals would react in time, or whether this interface could be grown. Other faces, endings or oxygen contents can give very different values."], "caution": "Some of these results are doubtful; see the notes after them.", "substrate": {"formula": "V3Sn", "space_group": "Pm-3n", "lattice_lengths_A": [4.928, 4.928, 4.928], "face": "(111)", "cells_in_the_ending": 1, "outer_planes_before_relaxing": "V₃, Sn at 0.7 Å, V₃ at 1.4 Å, Sn at 2.1 Å", "on_the_relaxed_bare_face": "each element's outermost atom lies at a depth of 0.0 Å for V and 0.3 Å for Sn", "bare_work_function_eV": 4.04}, "film": {"formula": "PdGe", "space_group": "Pnma", "lattice_lengths_A": [5.766, 3.518, 6.301], "face": "(011)", "cells_in_the_ending": 1, "outer_planes_before_relaxing": "Ge₂, Pd₂ at 0.8 Å, Pd₂ at 1.2 Å, Ge₂ at 2.0 Å", "on_the_relaxed_bare_face": "each element's outermost atom lies at a depth of 0.0 Å for Ge and 0.9 Å for Pd", "note": "The lattice lengths are the unstrained crystal's, and the bare levels the strained film's.", "bare_work_function_eV": 4.71}, "fit": "2 cells of PdGe(011) on 2 of V₃Sn(111), with [01-1] along [10-1], in 84.1 Å² and 136 atoms; the film is strained by +4.7% and −3.4% in the plane and −1.1% along its normal", "values": {"work_of_separation_J_per_m2": 3.56, "shortest_distance_across_A": 2.38, "contact_potential_eV": 0.67}, "standard_errors": {}, "definitions": {"work_of_separation_J_per_m2": "The energy to part the interface into two relaxed slabs, with the film still strained.", "shortest_distance_across_A": "The shortest distance between an atom of the substrate and one of the film.", "contact_potential_eV": "The film's work function less the substrate's, on the bare faces that join."}, "search": ["the learned potential PET-MAD, with D3's dispersion, relaxed 32 placings of 2 pairs of endings, and has a work of separation of 3.75 J/m² for this one", "V₃Sn ends, before relaxing and in one cell of its face, in V₃, Sn at 0.7 Å, V₃ at 1.4 Å, Sn at 2.1 Å", "PdGe ends, before relaxing and in one cell of its face, in Ge₂, Pd₂ at 0.8 Å, Pd₂ at 1.2 Å, Ge₂ at 2.0 Å"], "other_endings": ["in the same DFT with V₃Sn ending in Sn, V₃ at 0.7 Å, Sn at 1.4 Å, V₃ at 2.1 Å, which ranks 1.02 J/m² behind: contact potential +0.30 eV and work of separation 2.61 J/m², with a bare work function of 4.41 eV for V₃Sn and Ge–V nearest across (its joined cell's furthest atom, of Ge, moved 0.73 Å)"], "bonding": "shortest distance across 2.38 Å (Ge–V, the film's atom first); contacts within 1.17 times their covalent radii and 0.7 Å of both atoms' shortest: Ge–V 22.6 per nm² at 2.38–3.03 Å, Pd–V 20.2 per nm² at 2.57–3.22 Å, Pd–Sn 2.4 per nm² at 2.73–3.04 Å, Ge–Sn 1.2 per nm² at 3.02 Å", "structure": {"cell_A": [[6.969, 0.0, 0.0], [0.0, 12.07, 0.0], [0.0, 0.0, 38.4]], "symbols": "Sn V V V Sn V V V Sn V V V Sn V V V Sn V V V Sn V V V Sn V V V Sn V V V Sn V V V Sn V V V Sn V V V Sn V V V Sn V V V Sn V V V Sn V V V Sn V V V Sn V V V Sn V V V Ge Ge Pd Pd Pd Pd Ge Ge Ge Ge Pd Pd Pd Pd Ge Ge Ge Ge Pd Pd Pd Pd Ge Ge Ge Ge Pd Pd Pd Pd Ge Ge Ge Ge Pd Pd Pd Pd Ge Ge Ge Ge Pd Pd Pd Pd Ge Ge Ge Ge Pd Pd Pd Pd Ge Ge Ge Ge Pd Pd Pd Pd Ge Ge", "substrate_atoms": 72, "positions_from_the_learned_potential_A": [[6.96, 0.0, 7.15], [4.28, 3.43, 8.18], [1.84, 1.98, 8.17], [4.31, 0.6, 8.18], [6.97, 4.02, 8.55], [2.7, 4.45, 9.34], [1.76, 0.11, 9.33], [5.99, 1.47, 9.34], [3.48, 2.01, 10.32], [0.88, 5.49, 10.77], [5.26, 4.05, 10.77], [0.82, 2.53, 10.77], [6.97, 12.07, 11.49], [2.59, 0.45, 12.28], [5.29, 2.02, 12.28], [2.58, 3.57, 12.28], [0.0, 4.02, 12.92], [0.87, 1.51, 13.63], [5.23, 0.0, 13.63], [4.36, 4.53, 13.63], [3.5, 2.03, 14.35], [6.1, 2.52, 15.04], [1.76, 4.01, 15.04], [6.08, 5.51, 15.07], [0.01, 0.05, 15.76], [4.39, 3.56, 16.45], [1.82, 2.01, 16.53], [4.38, 0.54, 16.52], [0.03, 3.97, 17.14], [2.61, 4.61, 17.92], [1.72, 12.02, 17.92], [6.25, 1.47, 18.04], [3.64, 2.15, 18.63], [0.85, 5.52, 19.19], [5.75, 3.61, 19.51], [1.11, 2.79, 19.36], [3.47, 6.04, 7.15], [0.8, 9.47, 8.18], [5.33, 8.01, 8.17], [0.83, 6.64, 8.18], [3.48, 10.05, 8.55], [6.18, 10.49, 9.34], [5.24, 6.15, 9.33], [2.51, 7.5, 9.34], [6.97, 8.05, 10.32], [4.36, 11.52, 10.77], [1.77, 10.09, 10.77], [4.31, 8.56, 10.77], [3.48, 6.03, 11.49], [6.07, 6.48, 12.28], [1.8, 8.05, 12.28], [6.06, 9.61, 12.28], [3.48, 10.06, 12.92], [4.36, 7.54, 13.63], [1.74, 6.04, 13.63], [0.87, 10.56, 13.63], [6.95, 8.01, 14.34], [2.57, 8.49, 14.98], [5.29, 10.06, 15.01], [2.59, 11.64, 14.98], [3.47, 6.02, 15.73], [0.84, 9.56, 16.41], [5.18, 8.02, 16.47], [0.86, 6.49, 16.48], [3.41, 10.09, 16.97], [5.96, 10.5, 17.65], [5.19, 5.93, 17.87], [2.63, 7.66, 17.7], [6.95, 8.06, 18.55], [4.13, 11.58, 19.05], [1.84, 9.95, 19.21], [4.33, 8.82, 19.21], [0.82, 3.49, 31.25], [4.31, 2.58, 31.25], [2.93, 4.51, 30.4], [6.41, 7.6, 30.39], [5.72, 4.44, 30.12], [2.24, 1.65, 30.12], [0.82, 5.7, 29.51], [4.3, 6.41, 29.51], [2.34, 3.4, 28.29], [5.83, 2.69, 28.29], [4.41, 4.61, 27.51], [0.93, 7.5, 27.52], [0.3, 4.56, 27.22], [3.79, 1.53, 27.22], [2.37, 5.68, 26.38], [5.85, 6.44, 26.38], [3.96, 3.44, 25.33], [0.45, 2.7, 25.35], [6.01, 4.55, 24.39], [2.59, 7.51, 24.5], [1.89, 4.52, 24.18], [5.39, 1.6, 24.14], [3.95, 5.61, 23.27], [0.52, 6.46, 23.33], [5.39, 3.38, 22.2], [1.97, 2.65, 22.27], [0.52, 4.58, 21.62], [4.14, 7.57, 21.73], [3.31, 4.34, 20.96], [6.84, 1.44, 21.25], [5.59, 5.93, 20.42], [3.14, 6.51, 19.71], [0.82, 9.53, 31.25], [4.31, 8.62, 31.25], [2.93, 10.54, 30.4], [6.41, 1.57, 30.39], [5.72, 10.47, 30.12], [2.24, 7.68, 30.12], [0.82, 11.73, 29.51], [4.3, 0.38, 29.51], [2.34, 9.43, 28.29], [5.83, 8.72, 28.29], [4.41, 10.64, 27.51], [0.93, 1.47, 27.52], [0.3, 10.6, 27.22], [3.79, 7.56, 27.22], [2.37, 11.71, 26.38], [5.85, 0.41, 26.38], [3.99, 9.43, 25.34], [0.51, 8.68, 25.33], [6.08, 10.61, 24.55], [2.53, 1.55, 24.52], [1.98, 10.54, 24.22], [5.43, 7.57, 24.22], [4.0, 11.78, 23.37], [0.51, 0.42, 23.46], [5.52, 9.56, 22.34], [2.03, 8.65, 22.3], [0.66, 10.64, 21.77], [4.03, 1.41, 21.43], [3.46, 10.47, 21.35], [6.95, 7.8, 21.27], [6.57, 11.5, 19.73], [2.04, 0.31, 20.4]], "relaxed_positions_A": [[6.96, 0.0, 7.15], [4.28, 3.43, 8.18], [1.84, 1.98, 8.17], [4.31, 0.6, 8.18], [6.97, 4.02, 8.55], [2.7, 4.45, 9.34], [1.76, 0.11, 9.33], [5.99, 1.47, 9.34], [3.48, 2.01, 10.32], [0.88, 5.49, 10.77], [5.26, 4.05, 10.77], [0.82, 2.53, 10.77], [6.97, 12.07, 11.49], [2.59, 0.45, 12.28], [5.29, 2.02, 12.28], [2.58, 3.57, 12.28], [0.0, 4.02, 12.92], [0.87, 1.51, 13.63], [5.23, 0.0, 13.63], [4.36, 4.53, 13.63], [3.51, 2.02, 14.35], [6.12, 2.51, 15.06], [1.78, 4.0, 15.05], [6.08, 5.52, 15.07], [0.01, 0.03, 15.78], [4.41, 3.57, 16.44], [1.78, 2.0, 16.49], [4.38, 0.5, 16.51], [0.04, 3.98, 17.15], [2.64, 4.59, 17.94], [1.71, 11.99, 17.95], [6.25, 1.5, 18.04], [3.6, 2.1, 18.57], [0.9, 5.52, 19.19], [5.67, 3.61, 19.51], [1.11, 2.85, 19.4], [3.47, 6.04, 7.15], [0.8, 9.47, 8.18], [5.33, 8.01, 8.17], [0.83, 6.64, 8.18], [3.48, 10.05, 8.55], [6.18, 10.49, 9.34], [5.24, 6.15, 9.33], [2.51, 7.5, 9.34], [6.97, 8.05, 10.32], [4.36, 11.52, 10.77], [1.77, 10.09, 10.77], [4.31, 8.56, 10.77], [3.48, 6.03, 11.49], [6.07, 6.48, 12.28], [1.8, 8.05, 12.28], [6.06, 9.61, 12.28], [3.48, 10.06, 12.92], [4.36, 7.54, 13.63], [1.74, 6.04, 13.63], [0.87, 10.56, 13.63], [6.95, 8.02, 14.35], [2.57, 8.5, 15.02], [5.27, 10.07, 15.03], [2.59, 11.63, 15.0], [3.47, 6.03, 15.75], [0.86, 9.56, 16.42], [5.18, 8.02, 16.48], [0.85, 6.5, 16.49], [3.42, 10.08, 17.01], [5.96, 10.5, 17.71], [5.21, 5.91, 17.89], [2.65, 7.65, 17.74], [6.95, 8.06, 18.55], [4.13, 11.57, 19.12], [1.82, 9.96, 19.26], [4.34, 8.8, 19.27], [0.79, 3.49, 31.31], [4.28, 2.58, 31.31], [2.9, 4.5, 30.46], [6.38, 7.6, 30.45], [5.7, 4.43, 30.18], [2.22, 1.64, 30.18], [0.8, 5.69, 29.58], [4.28, 6.41, 29.57], [2.31, 3.39, 28.35], [5.8, 2.68, 28.36], [4.39, 4.6, 27.58], [0.9, 7.5, 27.58], [0.28, 4.56, 27.28], [3.76, 1.52, 27.29], [2.34, 5.68, 26.44], [5.82, 6.44, 26.44], [3.93, 3.43, 25.39], [0.43, 2.71, 25.4], [5.98, 4.57, 24.45], [2.57, 7.5, 24.54], [1.87, 4.49, 24.23], [5.36, 1.62, 24.23], [3.92, 5.61, 23.3], [0.52, 6.44, 23.37], [5.35, 3.38, 22.24], [1.98, 2.64, 22.3], [0.48, 4.55, 21.67], [4.18, 7.57, 21.76], [3.26, 4.31, 20.96], [6.84, 1.51, 21.21], [5.65, 5.94, 20.43], [3.19, 6.47, 19.74], [0.79, 9.52, 31.31], [4.28, 8.62, 31.31], [2.9, 10.54, 30.46], [6.38, 1.57, 30.45], [5.7, 10.47, 30.18], [2.22, 7.68, 30.18], [0.8, 11.73, 29.58], [4.28, 0.38, 29.57], [2.31, 9.43, 28.35], [5.8, 8.72, 28.36], [4.39, 10.64, 27.58], [0.9, 1.47, 27.58], [0.28, 10.59, 27.28], [3.76, 7.56, 27.29], [2.34, 11.71, 26.44], [5.82, 0.4, 26.44], [3.99, 9.42, 25.39], [0.51, 8.69, 25.38], [6.06, 10.61, 24.59], [2.49, 1.53, 24.56], [1.97, 10.54, 24.27], [5.42, 7.57, 24.28], [4.02, 11.78, 23.43], [0.46, 0.42, 23.47], [5.55, 9.54, 22.35], [2.07, 8.65, 22.3], [0.68, 10.63, 21.79], [4.06, 1.39, 21.49], [3.48, 10.49, 21.4], [6.99, 7.78, 21.27], [6.61, 11.54, 19.74], [2.05, 0.33, 20.46]], "largest_force_eV_per_A": 0.035}, "notes_on_the_results": {"warnings": ["The crystals have begun to react or mix, and the values include that. These atoms have lost at least half of their shortest bonds to their own crystal, and are bonded to the other: 2 Ge of PdGe (from Pd to V)."]}, "run_times": ["structure search with the learned potential PET-MAD and D3 (136 atoms): 277 s on 16 vCPUs (Intel Xeon).", "r²SCAN+rVV10 relaxation of a slab in our DFT code, 5 runs (64 to 136 atoms): 61 to 506 s each on 16 vCPUs (AMD EPYC, Intel Xeon).", "r²SCAN+rVV10 single point of a slab in our DFT code, 2 runs (136 atoms): 308 to 421 s each on 60 vCPUs (AMD EPYC).", "r²SCAN+rVV10 single point of a slab in our DFT code, 3 runs (64 to 72 atoms): 114 to 199 s each on 16 vCPUs (AMD EPYC, Intel Xeon)."]}